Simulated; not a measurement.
{"formula": "Ba2LaMoO6", "space_group": "P2_1/c", "property": "orbital make-up of the electronic states", "method": {"name": "r²SCAN+U (U = 2.7 eV on Mo), with Löwdin's projections of the states", "program": "our DFT code", "known_error": "In our tests on eleven compounds of Cr to Ni, VASP's U, which acts on other orbitals than our DFT code's, gave the d states 1 to 9 points more of the valence edge, in one made the lowest empty state another band's, and moved the d states' centre up by up to 0.4 eV and the anion's p down by up to 0.6 in the five where those were compared, while another choice of orbitals often changes a share by 10 to 60% of itself."}, "notes": ["Our DFT code projects the states on free atoms' orbitals, made orthogonal by Löwdin's method, and our own script averages over energy, so counts and shares are approximate.", "A shell's centre is the mean energy of the middle 80% of its filled states, over all its element's atoms, and its marks are the means around their 10% and 90% points. Its count includes its share of the bonds, so a formally empty shell has one too.", "What a shell has below the lowest energy that is counted, as in the 2s bands of N, O and F, is left out, so its count can be short.", "Energies are from the valence-band top, and states are counted down to −12 eV, or −17 for Ba 5p. A shell may have gaps between its marks, so its centre is a mean and needn't be a level. Weight in a distant band can pull a mark far out, and the centre too.", "The U lowers the filled states of the shell that it acts on and raises the empty ones, so these figures depend on its size.", "The shares of the highest filled and the lowest empty state are means over any states that are degenerate with them. Those within 0.3 eV can differ, since a flatter band nearby can outweigh that state.", "The rest of the states lies in shells that aren't named, such as most elements' outer s, or in no orbital, as between the atoms. Most metals' empty p shells aren't projected on, so their neighbours' counts and shares take in part of that weight.", "The empty d shell of Ba is projected on for the shares, and not for the counts.", "The d shells of Ba and La are wide enough to take in part of the neighbours' states, so their weight in the filled states can be too high.", "The f shell of La is empty in the free atom, so its count is mixed in from other states, and its weight in the filled states depends much on the projection.", "These states are calculated without spin–orbit coupling, which would split Ba 5p.", "The remaining notes are on the crystal's structure and ground state.", "The gap in r²SCAN+U may be too narrow, but a U on Mo or W can also open a gap in a crystal that is really a metal.", "r²SCAN+U can choose the wrong magnetic order, or give one to a crystal that really has none.", "A U can give moments to a compound with one d electron that really has none, as it does the metal SrVO₃, and VO₂, whose ions really pair."], "caution": "The crystal's structure or ground state is in some doubt; see the notes after the results.", "structure": {"cell": {"a": 6.107, "b": 6.054, "c": 10.586, "beta": 125.17}, "sites": [["Ba", "4e", 0.2518, 0.0155, 0.7494], ["La", "2a", 0, 0, 0], ["Mo", "2d", 0.5, 0, 0.5], ["O", "4e", 0.2113, 0.0076, 0.2703], ["O", "4e", 0.2775, 0.7065, 0.032], ["O", "4e", 0.3361, 0.246, 0.5307]], "relaxed_in": "r²SCAN+U (U = 2.7 eV on Mo)", "starting_structure": "a calculated one from the Alexandria database"}, "values": {"filled_shells": {"Ba 5p": {"electrons_per_atom": 5.9, "centre_eV": -12.45, "lower_mark_eV": -12.6, "upper_mark_eV": -11.9}, "La 5d": {"electrons_per_atom": 1.3, "centre_eV": -3.7, "lower_mark_eV": -5.5, "upper_mark_eV": -2.1}, "La 4f": {"electrons_per_atom": 0.3, "centre_eV": -2.77, "lower_mark_eV": -4.6, "upper_mark_eV": -1.7}, "Mo 4d": {"electrons_per_atom": 3.4, "centre_eV": -4.71, "lower_mark_eV": -5.7, "upper_mark_eV": -1.0}, "O 2p": {"electrons_per_atom": 4.9, "centre_eV": -3.23, "lower_mark_eV": -5.1, "upper_mark_eV": -2.0}}, "shares_within_0.3_eV_of_the_valence_band_top_percent": {"Mo 4d": 47, "O 2p": 40, "Ba 5d": 4, "La 5d": 4, "La 4f": 1, "the rest": 4}, "shares_within_0.3_eV_of_the_conduction_band_bottom_percent": {"Mo 4d": 62, "O 2p": 15, "La 5d": 13, "Ba 5d": 6, "La 4f": 1, "the rest": 3}, "shares_of_the_highest_filled_state_percent": {"Mo 4d": 46, "O 2p": 43, "Ba 5d": 4, "La 4f": 2, "the rest": 5}, "shares_of_the_lowest_empty_state_percent": {"Mo 4d": 65, "La 5d": 15, "O 2p": 10, "Ba 5d": 8, "the rest": 3}, "other_spins_edge_below_the_valence_band_top_eV": 1.69, "other_spins_edge_above_the_conduction_band_bottom_eV": 0.48, "top_and_bottom_have_opposite_spins": false}, "ground_state": {"method": "r²SCAN+U", "program": "our DFT code", "energy_above_hull_meV_per_atom": 19, "magnetic_order": "ferromagnetic"}, "notes_on_the_results": {"notes": ["The highest energy at which Ba 5p holds most of the states is −12.25 eV, and the next band begins 6.05 eV above that.", "The remaining notes are on the crystal's structure and ground state.", "The electrons with a U may settle in several states, and this is the lowest that a search found in this cell."]}, "run_times": {"this_property": ["Our DFT code, r²SCAN+U single point with density of states, 2 runs (20 atoms, 100 k-points, 567-point k-mesh for the density of states, spin-polarised): 91 s to 2.8 min each on 16 vCPUs.", "Of these, the runs added for the analysis of the shells (methods run: r²SCAN+U) used 24 vCPU-minutes.", "Of these, the runs added for the analysis of the band edges (methods run: r²SCAN+U) used 45 vCPU-minutes.", "A calculation may also rest on runs that weren't added for it."]}}